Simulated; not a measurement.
{"formula": "C12H17NO3S", "space_group": "P-1", "property": "orbital make-up of the electronic states", "method": {"name": "r²SCAN+rVV10, with Löwdin's projections of the states", "program": "our DFT code", "known_error": "In our tests on 61 crystals, our DFT code and VASP agreed within 0.05 eV on a centre and 1 point on a share nine times in ten, but another choice of orbitals often changes a share by 10 to 60% of itself, and typically moves a centre by 0.1 eV, or by 0.3 for an early metal's d and 0.7 for a metal's p."}, "notes": ["Our DFT code projects the states on free atoms' orbitals, made orthogonal by Löwdin's method, and our own script averages over energy, so counts and shares are approximate.", "A shell's centre is the mean energy of the middle 80% of its filled states, over all its element's atoms, and its marks are the means around their 10% and 90% points. Its count includes its share of the bonds, so a formally empty shell has one too.", "Energies are from the valence-band top, and states are counted down to −12 eV. A shell may have gaps between its marks, so its centre is a mean and needn't be a level. Weight in a distant band can pull a mark far out, and the centre too.", "The shares of the highest filled and the lowest empty state are means over any states that are degenerate with them. Those within 0.3 eV can differ, since a flatter band nearby can outweigh that state.", "The rest of the states lies in shells that aren't named, such as most elements' outer s, or in no orbital, as between the atoms.", "The remaining notes are on the crystal's structure and ground state.", "In a crystal of molecules, the gap in r²SCAN+rVV10 was typically 35 to 45% narrower than by G₀W₀ in our tests."], "caution": "Some of these results are doubtful; see the notes after them.", "structure": {"cell": {"a": 8.002, "b": 9.281, "c": 9.407, "alpha": 85.17, "beta": 72.47, "gamma": 64.83}, "sites": [["C", "2i", -0.0007, 0.3884, 0.207], ["C", "2i", -0.0027, 0.799, 0.5449], ["C", "2i", 0.1389, 0.2641, 0.4043], ["C", "2i", 0.1379, 0.3562, 0.2796], ["C", "2i", 0.1367, 0.6744, 0.74], ["C", "2i", 0.1363, 0.7689, 0.6169], ["C", "2i", 0.1792, 0.1516, 0.7919], ["C", "2i", 0.2675, 0.92, 0.124], ["C", "2i", 0.3972, 0.0951, 0.7402], ["C", "2i", 0.454, 0.331, 0.6818], ["C", "2i", 0.4805, 0.8084, 0.0903], ["C", "2i", 0.4819, 0.5469, 0.2844], ["H", "2i", -0.0049, 0.8724, 0.4489], ["H", "2i", -0.0033, 0.4619, 0.1113], ["H", "2i", 0.1096, 0.2552, 0.7323], ["H", "2i", 0.1202, 0.1853, 0.9111], ["H", "2i", 0.143, 0.0554, 0.7727], ["H", "2i", 0.1807, 0.8684, 0.2047], ["H", "2i", 0.2459, 0.2435, 0.4612], ["H", "2i", 0.223, 0.9379, 0.0229], ["H", "2i", 0.2462, 0.4022, 0.2381], ["H", "2i", 0.2363, 0.0354, 0.1712], ["H", "2i", 0.2446, 0.8156, 0.5788], ["H", "2i", 0.3774, 0.5896, 0.2208], ["H", "2i", 0.4261, 0.5002, 0.3898], ["H", "2i", 0.4299, 0.1441, 0.9931], ["H", "2i", 0.4534, 0.0693, 0.6196], ["H", "2i", 0.4669, -0.0141, 0.7932], ["H", "2i", 0.5117, 0.6936, 0.0433], ["O", "2i", 0.2577, 0.5785, 0.975], ["O", "2i", 0.387, 0.7506, 0.8021], ["O", "2i", 0.4035, 0.3423, 0.5679], ["N", "2i", 0.4546, 0.2142, 0.7765], ["S", "2i", 0.322, 0.6248, 0.8244]], "relaxed_in": "r²SCAN+rVV10", "starting_structure": "a measured one from the Crystallography Open Database"}, "values": {"filled_shells": {"C 2p": {"electrons_per_atom": 2.9, "centre_eV": -4.47, "lower_mark_eV": -8.7, "upper_mark_eV": -1.2}, "H 1s": {"electrons_per_atom": 0.7, "centre_eV": -4.94, "lower_mark_eV": -9.7, "upper_mark_eV": -2.5}, "O 2p": {"electrons_per_atom": 4.8, "centre_eV": -2.95, "lower_mark_eV": -6.5, "upper_mark_eV": -0.4}, "N 2p": {"electrons_per_atom": 3.4, "centre_eV": -4.67, "lower_mark_eV": -10.6, "upper_mark_eV": 0.0}, "S 3p": {"electrons_per_atom": 1.7, "centre_eV": -6.8, "lower_mark_eV": -10.2, "upper_mark_eV": -4.2}}, "shares_within_0.3_eV_of_the_valence_band_top_percent": {"N 2p": 42, "O 2p": 33, "C 2p": 17, "H 1s": 5, "the rest": 3}, "shares_within_0.3_eV_of_the_conduction_band_bottom_percent": {"C 2p": 82, "S 3p": 5, "O 2p": 3, "H 1s": 1, "the rest": 9}, "shares_of_the_highest_filled_state_percent": {"N 2p": 45, "O 2p": 28, "C 2p": 19, "H 1s": 5, "the rest": 2}, "shares_of_the_lowest_empty_state_percent": {"C 2p": 82, "S 3p": 5, "O 2p": 3, "H 1s": 1, "the rest": 9}}, "ground_state": {"method": "r²SCAN+rVV10", "program": "our DFT code", "energy_above_hull_meV_per_atom": 169, "magnetic_order": "none"}, "notes_on_the_results": {"notes": ["What a shell has below the lowest energy that is counted, as in the 2s bands of N, O and F, is left out, so its count can be short. That limit may run through a band here, so the marks and centres of N 2p and S 3p may depend on it.", "The remaining notes are on the crystal's structure and ground state.", "Its volume ends 8% smaller than in the measured structure from which it began. The calculation leaves out thermal and zero-point expansion."]}, "run_times": {"this_property": ["Our DFT code, r²SCAN+rVV10 single point with density of states (68 atoms, 36 k-points, 392-point k-mesh for the density of states): 2.6 min on 16 vCPUs (AMD EPYC)."]}}